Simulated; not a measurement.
{"material": "Ba(110) on KBr(001) (rock salt structure)", "family": "metal films on oxides and halides", "design": {"metal": "Ba(110)", "substrate": "KBr(001)"}, "interface": "Ba(110) on KBr(001) (rock salt structure)", "metal_structure": "bcc", "model": "A clean film on a clean face, at 0 K. It is strained to a common cell with at least six of its atoms to a layer, and never to a smaller one or a multiple of that, even where the two lattices match, so it usually meets the face at many different sites. The work of adhesion is the work to part them, or twice the metal's surface energy if that is less. The contact angle follows from it by the Young–Dupré equation.", "method": "r²SCAN+rVV10 with PAW at 450 eV, in the DFT code. The learned potential PET-MAD searched for the face's reconstruction and the film's placing, and DFT relaxed the lowest that it found, with the ceramic's lower half held and the film's outer layers rigid. There is no dipole correction. Each material's crystal and surface energy, and an insulator's band edges, were calculated once beforehand, and aren't among this design's timed runs.", "check_against_measurements": {"summary": "The work of adhesion was compared with published wetting, mostly read at second hand (Harding 1970, Ogino 1973, Li 1992, Gladkikh 2015, and others). Nearly all is of liquid drops, whose works were divided by 0.78, the median ratio of the liquids' measured tensions to the calculated surface energies. On 46 pairs, changes were 0.73 J/m² off, against 0.84 for predicting none, but changes of substrate alone were no better than predicting none, and Fe, Co and Ni on silica came out about 1 J/m² too low. So the least change is supported only for a change of metal. A single contact angle, fitted to all pairs, does better, at 0.60. Pairs that reacted in the laboratory were left out, though some are allowed here, such as Ti on MgO. The angle was not scored, and the height and the barrier are unchecked. Three pairs that were found later, on Y₂O₃ and BaTiO₃, were missed by 0.4 to 0.6 J/m², and leave those figures nearly as they are. Only 16 of the listed crystals were compared, so the rest are unchecked, as are films of Sb, Bi and compounds.", "properties": {"work of adhesion": {"bar": "missed, with an error in a change of 0.73 J/m² where at most 0.45 was allowed, and 73% of signs right where 80% were needed", "least_change_taken_as_resolved": "0.8 J/m²"}}, "failed": {"a work of adhesion's change between two substrates": "an error in a change of 0.68 J/m², against a bar of 0.45 and 0.60 for predicting no change"}}, "warnings": ["A barrier below about 1 eV may be no barrier at all, since r²SCAN's Fermi level stops near its own conduction edge, which lies up to 0.8 eV below HSE06's."], "work_of_adhesion_J_per_m2": 0.24, "work_to_part_J_per_m2": 0.24, "work_to_part_before_sides_relax_J_per_m2": 0.3, "work_to_part_by_PET_MAD_J_per_m2": 0.19, "given_back_as_sides_relax_J_per_m2": {"film": 0.04, "ceramic": 0.01}, "contact_angle_degrees": 113, "metal_surface_energy_J_per_m2": 0.4, "ceramic_surface_energy_mean_of_both_faces_J_per_m2": 0.19, "first_layer_above_highest_ceramic_atom_angstrom": 3.51, "first_layer_to_nearest_ceramic_atom": {"Ba–Br": {"least_angstrom": 3.4, "mean_angstrom": 3.83, "film_atoms": 6, "film_atoms_near_the_least": 4, "near_means_within_angstrom": 0.35}, "Ba–K": {"least_angstrom": 4.1, "mean_angstrom": 4.3, "film_atoms": 6, "film_atoms_near_the_least": 5, "near_means_within_angstrom": 0.35}}, "in_the_top_angstrom_of_a_cell_of_the_bare_face": "1 Br and 1 K", "area_angstrom2": 106.8, "film_principal_strains": [0.0655, -0.0582], "angle_as_laid_between_film_shortest_in_plane_bond_and_face_shortest_repeat_degrees": 0.0, "k_mesh": [6, 1, 1], "electron_barrier_with_HSE06_edges_eV": 0.45, "ceramic_HSE06_gap_on_its_mesh_eV": 5.69, "barrier_range_over_the_middle_atoms_eV": 0.05, "barrier_definition": "The bulk's HSE06 conduction edge, lined up on the electrostatic potential at the slab's middle atoms, less the slab's r²SCAN+rVV10 Fermi level. The range is the span of those atoms' line-ups. That span is between single sites of a thin, relaxed slab, and isn't the mean's error. In 173 test designs the innermost atoms alone moved the mean by at most about 0.25 eV.", "bulk_HSE06_and_r2SCAN_edges_seconds_on_16_CPUs": 6, "crystals": ["KBr is indexed in Fm-3m, with a = 6.537 Å, as DFT relaxed it. It started from the Crystallography Open Database's entry 9008650, which PET-MAD relaxed first."], "structure_relaxed_by_PET_MAD": {"cell_angstrom": [[4.622, 0.0, 0.0], [0.0, 23.11, 0.0], [0.0, 0.0, 31.806]], "elements": ["Br", "Br", "Br", "Br", "Br", "K", "K", "K", "K", "K", "Br", "Br", "Br", "Br", "Br", "K", "K", "K", "K", "K", "Br", "Br", "Br", "Br", "Br", "K", "K", "K", "K", "K", "Ba", "Ba", "Ba", "Ba", "Ba", "Ba", "Ba", "Ba", "Ba", "Ba", "Ba", "Ba", "Ba", "Ba", "Ba", "Ba", "Ba", "Ba", "Ba", "Ba", "Ba", "Ba", "Ba", "Ba"], "positions_angstrom": [[2.312, 2.307, 5.5], [2.312, 6.929, 5.5], [2.312, 11.551, 5.5], [2.312, 16.173, 5.5], [2.312, 20.795, 5.5], [0.002, 23.105, 5.517], [0.002, 4.617, 5.517], [0.002, 9.239, 5.517], [0.002, 13.861, 5.517], [0.002, 18.483, 5.517], [0.0, 0.0, 8.8], [0.0, 4.622, 8.8], [0.0, 9.244, 8.8], [0.0, 13.866, 8.8], [0.0, 18.488, 8.8], [2.311, 2.311, 8.8], [2.311, 6.933, 8.8], [2.311, 11.555, 8.8], [2.311, 16.177, 8.8], [2.311, 20.799, 8.8], [2.326, 2.378, 12.569], [2.223, 6.932, 12.659], [2.386, 11.526, 12.226], [2.25, 16.157, 12.182], [2.214, 20.775, 12.489], [0.028, 0.002, 12.01], [-0.046, 4.66, 11.995], [0.014, 9.274, 11.941], [0.032, 13.854, 12.023], [-0.12, 18.432, 11.975], [2.184, 39.045, 15.569], [3.112, 34.856, 15.59], [5.151, 30.951, 15.776], [2.103, 27.191, 15.746], [3.333, 23.501, 16.016], [5.409, 43.008, 15.725], [3.673, 40.813, 19.144], [5.072, 36.89, 19.073], [1.99, 33.001, 19.207], [3.567, 29.161, 19.231], [5.119, 25.358, 19.251], [1.998, 21.491, 19.33], [2.016, 38.827, 22.764], [3.557, 34.975, 22.764], [5.098, 31.123, 22.764], [2.016, 27.272, 22.764], [3.557, 23.42, 22.764], [5.098, 42.679, 22.764], [3.557, 40.753, 26.306], [5.098, 36.901, 26.306], [2.016, 33.049, 26.306], [3.557, 29.198, 26.306], [5.098, 25.346, 26.306], [2.016, 21.494, 26.306]]}, "structure_relaxed_by_DFT": {"cell_angstrom": [[4.622, 0.0, 0.0], [0.0, 23.11, 0.0], [0.0, 0.0, 31.806]], "elements": ["Br", "Br", "Br", "Br", "Br", "K", "K", "K", "K", "K", "Br", "Br", "Br", "Br", "Br", "K", "K", "K", "K", "K", "Br", "Br", "Br", "Br", "Br", "K", "K", "K", "K", "K", "Ba", "Ba", "Ba", "Ba", "Ba", "Ba", "Ba", "Ba", "Ba", "Ba", "Ba", "Ba", "Ba", "Ba", "Ba", "Ba", "Ba", "Ba", "Ba", "Ba", "Ba", "Ba", "Ba", "Ba"], "positions_angstrom": [[2.312, 2.307, 5.5], [2.312, 6.929, 5.5], [2.312, 11.551, 5.5], [2.312, 16.173, 5.5], [2.312, 20.795, 5.5], [0.002, 23.105, 5.517], [0.002, 4.617, 5.517], [0.002, 9.239, 5.517], [0.002, 13.861, 5.517], [0.002, 18.483, 5.517], [0.0, 0.0, 8.8], [0.0, 4.622, 8.8], [0.0, 9.244, 8.8], [0.0, 13.866, 8.8], [0.0, 18.488, 8.8], [2.311, 2.311, 8.8], [2.311, 6.933, 8.8], [2.311, 11.555, 8.8], [2.311, 16.177, 8.8], [2.311, 20.799, 8.8], [2.232, 2.478, 12.185], [2.158, 7.059, 12.138], [2.299, 11.62, 12.1], [2.228, 16.165, 12.071], [2.149, 20.775, 12.166], [-0.054, 0.084, 12.108], [-0.125, 4.758, 12.013], [-0.086, 9.341, 11.97], [-0.021, 13.889, 12.037], [-0.157, 18.471, 12.014], [2.228, 38.95, 15.454], [3.076, 34.768, 15.489], [5.374, 30.817, 15.662], [2.097, 26.898, 15.622], [3.594, 23.305, 16.28], [5.816, 42.963, 15.636], [3.742, 40.839, 19.023], [5.071, 36.854, 18.977], [2.037, 32.951, 19.169], [3.583, 29.092, 19.121], [5.219, 25.345, 19.321], [2.025, 21.463, 19.433], [2.026, 38.828, 22.749], [3.567, 34.976, 22.749], [5.107, 31.124, 22.749], [2.026, 27.272, 22.749], [3.567, 23.421, 22.749], [5.107, 42.679, 22.749], [3.567, 40.754, 26.291], [5.107, 36.902, 26.291], [2.026, 33.05, 26.291], [3.567, 29.198, 26.291], [5.107, 25.346, 26.291], [2.026, 21.495, 26.291]]}, "run_times": ["search of a film's placings with PET-MAD (54 atoms): 49 s on 16 vCPUs (AMD EPYC).", "r²SCAN+rVV10 relaxation of a slab, 5 runs (24 to 54 atoms): 17 to 173 s each on 16 vCPUs (AMD EPYC).", "r²SCAN+rVV10 levels of a slab (54 atoms): 24 s on 16 vCPUs (AMD EPYC)."]}